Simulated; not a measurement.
{"formula": "LuVO4", "space_group": "Cmcm", "property": "relaxed structure and formation energy", "method": {"name": "r²SCAN", "program": "dft", "known_error": "On oxides and halides in our tests, it missed measured formation enthalpies by 0.07 eV per atom and volumes by 1% on average. Its competing phases and elements may have used one too. Put on one zero, their energies agreed within 0.13 meV per atom in nine of ten, but about one magnetic run in fifty ended in another state."}, "notes": ["A learned potential took the relaxation's first steps, and DFT finished it. No distortion of lower symmetry was looked for, except any that an order of spins or orbitals brings, so the crystal may be unstable against one.", "The hull is built from a list of measured and predicted phases of these elements, in the same method. Most of those were relaxed by a learned potential and then loosely by DFT, which in a few left the potential's cell as it was.", "In our tests the cohesive energies of 22 transition metals missed by 0.4 eV per atom on average, and a compound carries its elements' errors in proportion.", "A label such as O1 counts that element's sites, in the structure's order.", "The formation energy is relative to hcp Lu (ferromagnetic in r²SCAN, unlike the real metal; the moments lower that metal by about 25 meV per Lu atom), bcc V and O₂ molecules.", "In our tests on thirteen oxides of pentavalent V, the gap in r²SCAN was from 13% narrower than the measured one to 30% wider, and more often wider."], "values": {"formation_energy_eV_per_atom": -3.171, "energy_above_hull_meV_per_atom": 77, "cohesive_energy_eV_per_atom": 6.56, "band_gap_eV": 3.62, "gap_is_direct": true, "least_direct_gap_eV": 3.62, "density_g_per_cm3": 5.61, "volume_Å3_per_atom": 14.29, "magnetic_order": "none", "dimensions_of_bonding": 3, "is_polar": false, "nearest_neighbours_Å": {"V–O": 1.67, "Lu–O": 2.19}, "neighbours": {"Lu": "6 O (2 at 2.19 and 4 at 2.24 Å) [LuO₆ octahedron, angles 78 to 102°]", "V": "4 O (2 at 1.67 and 2 at 1.76 Å) [VO₄ tetrahedron]", "O1": "1 V at 1.67 Å and 1 Lu at 2.19 Å", "O2": "1 V at 1.76 Å and 2 Lu at 2.24 Å"}, "shortest_distances_of_other_pairs_Å": {"Lu–Lu": 3.46, "Lu–V": 3.56}, "lowest_mixture_of_other_formulas": [{"formula": "V2O5", "space_group": "P4/n", "share_of_atoms": 0.583, "formation_energy_eV_per_atom": -2.478, "structure_is_from": "our own calculations"}, {"formula": "Lu2O3", "space_group": "Ia-3", "share_of_atoms": 0.417, "formation_energy_eV_per_atom": -3.86, "structure_is_from": "the Materials Project"}], "energy_above_that_mixture_meV_per_atom": -117}, "measured": ["Measured on LuVO4 (I41/amd): band gap 3.79 eV (normal-incidence reflectance maximum).", "Measured on LuVO4 (I41/amd): band gap 3.87 eV (luminescence excitation spectra).", "Measured on LuVO4 (I41/amd): band gap 3.8 eV (single crystal).", "Measured on LuVO4 (zircon-type, I41/amd): density 6.266 g/cm³ (single crystal, 296 K, X-ray density, single-crystal X-ray diffraction).", "Measured on LuVO4 (zircon type, I41/amd): density 6.23 g/cm³.", "Measured on LuVO4 (I41/amd): optical gap 3.76 eV (at an unstated temperature, by optical absorption, on a single crystal).", "Measured on LuVO4 (I41/amd): volume 12.80 Å³/atom (298 K, diffraction)."], "structure": {"cell": {"a": 5.764, "b": 8.593, "c": 6.925}, "sites": [["Lu", "4a", 0, 0, 0], ["V", "4c", 0, 0.3626, 0.25], ["O", "8f", 0, 0.2515, 0.053], ["O", "8g", 0.2439, 0.9746, 0.25]], "relaxed_in": "r²SCAN", "before_relaxation": {"source": "a calculated one from the Open Quantum Materials Database", "space_group": "Cmcm", "cell": {"a": 5.796, "b": 8.312, "c": 6.753}, "sites": [["Lu", "4a", 0, 0, 0], ["V", "4c", 0, 0.3731, 0.25], ["O", "8f", 0, 0.2596, 0.0427], ["O", "8g", 0.2408, 0.9864, 0.25]]}}, "notes_on_the_results": {"notes": ["Through its 6 O, Lu shares edges with 2 Lu, and corners with 6 V. Through its 4 O, V shares corners with 6 Lu.", "The crystal lies 77 meV per atom above another structure of this formula, a measured one (COD 9013518) in space group I4_1/amd. That structure has a formation energy of −3.248 eV per atom and 12.7 Å³ per atom, and is listed with 12 atoms in its primitive cell. On its own mesh of k-points, that structure's gap is 3.3 eV in r²SCAN.", "The V₂O₅ in the mixture lies 12 meV per atom below a measured form, which is in space group Pmmn (COD 2020756).", "No moments survive from a start with parallel spins.", "The band gap is direct, at Γ."]}, "run_times": {"relaxation_and_ground_state": ["The learned potential PET-OMat, first guess at the structure, which DFT may not use (12 atoms): 13 s on 4 vCPUs (AMD EPYC).", "r²SCAN single point, 2 runs (12 atoms): 12 s (48 k-points, spin-polarised) and 13 s (240 k-points) on 4 vCPUs (AMD EPYC).", "r²SCAN relaxation (12 atoms, 48 k-points, 7 steps): 14 s on 4 vCPUs (AMD EPYC).", "r²SCAN single point with band energies, 3 runs (12 atoms, 48 k-points): from 8 s (bands at 15 k-points) to 12 s (bands at 77 k-points) on 4 vCPUs (AMD EPYC), summing to 28 s.", "Together these used 5.3 vCPU-minutes."]}}